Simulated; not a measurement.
{"formula": "CsRbSnTeSe2", "space_group": "C2/m", "property": "relaxed structure and formation energy", "method": {"name": "r²SCAN+rVV10", "program": "dft"}, "notes": ["A learned potential took the relaxation's first steps, and DFT finished it. No distortion of lower symmetry was looked for, except any that an order of spins or orbitals brings, so the crystal may be unstable against one.", "The values with spin–orbit coupling rest on a further run, with no atom moved. All the others leave it out.", "The hull is built from a list of measured and predicted phases of these elements, in the same method. Most of those were relaxed by a learned potential and then loosely by DFT, which in a few left the potential's cell as it was.", "A label such as Se1 counts that element's sites, in the structure's order.", "Our list of phases has no other structure of this formula, so none was compared.", "The gap in r²SCAN+rVV10 is typically 20 to 30% too narrow, by our tests."], "structure": {"cell": {"a": 15.136, "b": 7.53, "c": 10.717, "beta": 127.06}, "sites": [["Cs", "4i", 0.1825, 0, 0.8079], ["Rb", "4i", 0.4058, 0, 0.645], ["Sn", "4i", 0.1237, 0, 0.1927], ["Te", "4i", 0.3223, 0, 0.2502], ["Se", "4g", 0, 0.2566, 0], ["Se", "4i", 0.1191, 0, 0.4191]], "relaxed_in": "r²SCAN+rVV10", "before_relaxation": {"source": "a calculated one from the Open Quantum Materials Database", "space_group": "C2/m", "cell": {"a": 15.486, "b": 7.641, "c": 10.973, "beta": 126.76}, "sites": [["Cs", "4i", 0.182, 0, 0.805], ["Rb", "4i", 0.4023, 0, 0.6307], ["Sn", "4i", 0.121, 0, 0.1884], ["Te", "4i", 0.3155, 0, 0.239], ["Se", "4g", 0, 0.2559, 0], ["Se", "4i", 0.1169, 0, 0.4128]]}}, "values": {"formation_energy_eV_per_atom": -0.997, "energy_above_hull_meV_per_atom": 19, "cohesive_energy_eV_per_atom": 3.16, "band_gap_eV": 1.79, "gap_is_direct": false, "least_direct_gap_eV": 1.88, "density_g_per_cm3": 4.24, "volume_Å3_per_atom": 40.62, "magnetic_order": "none", "formation_energy_with_spin_orbit_eV_per_atom": -0.996, "band_gap_with_spin_orbit_eV": 1.76, "least_direct_gap_with_spin_orbit_eV": 1.78, "dimensions_of_bonding": 3, "is_polar": false, "nearest_neighbours_Å": {"Sn–Se": 2.47, "Sn–Te": 2.68, "Rb–Se": 3.47, "Cs–Se": 3.66}, "neighbours": {"Cs": "4 Se (1 at 3.66, 1 at 3.67 and 2 at 4.33 Å) and 3 Te (2 at 3.81 and 1 at 3.85 Å) [2 more Se at 4.74 Å]", "Rb": "5 Se (1 at 3.47, 2 at 3.65 and 2 at 3.81 Å) and 2 Te at 3.55 and 3.61 Å", "Sn": "3 Se (1 at 2.47 and 2 at 2.62 Å) and 1 Te at 2.68 Å [SnSe₃Te tetrahedron, angles 95 to 118°]", "Te": "1 Sn at 2.68 Å, 2 Rb at 3.55 and 3.61 Å and 3 Cs (2 at 3.81 and 1 at 3.85 Å)", "Se1": "2 Sn at 2.62 Å (85° apart), 2 Rb at 3.65 Å and 2 Cs at 4.33 Å", "Se2": "1 Sn at 2.47 Å, 3 Rb (1 at 3.47 and 2 at 3.81 Å) and 2 Cs at 3.66 and 3.67 Å"}, "shortest_distances_of_other_pairs_Å": {"Sn–Sn": 3.53}, "lowest_mixture_of_other_formulas": [{"formula": "Rb2SnTe3", "space_group": "Cmce", "share_of_atoms": 0.333, "formation_energy_eV_per_atom": -0.848, "structure_is_by_analogy": true}, {"formula": "CsRbSnSe3", "space_group": "C2/m", "share_of_atoms": 0.333, "formation_energy_eV_per_atom": -1.089, "structure_is_from": "OQMD"}, {"formula": "Cs2SnSe3", "space_group": "C2/m", "share_of_atoms": 0.333, "formation_energy_eV_per_atom": -1.111, "structure_is_from": "the Materials Project"}], "energy_above_that_mixture_meV_per_atom": 19}, "notes_on_the_results": {"notes": ["Through its 1 Te and 3 Se, Sn shares an edge with 1 Sn. That count leaves out Cs and Rb.", "The formation energy is relative to bcc Cs, bcc Rb, grey Sn, trigonal Te and trigonal Se.", "No moments survive from a start with parallel spins.", "The band gap is indirect, from Γ to the zone-boundary point k = (1, 0, −0.5). The least direct gap lies at the zone-boundary point k = (1, 0, −0.5). Here k is in the reciprocal axes of the conventional cell."], "on_the_method": {"known_error": "On compounds with a large volume per atom in our tests, it missed measured formation enthalpies by 0.06 eV per atom and volumes by 1.7% on average. Its competing phases and elements may have used any of our builds. Put on one zero, their energies agreed within 0.13 meV per atom in nine of ten, but about one magnetic run in fifty ended in another state."}}, "run_times": {"relaxation_and_ground_state": ["The learned potential PET-MAD, first guess at the structure, which DFT may not use (12 atoms): 15 s on 4 vCPUs (AMD EPYC).", "r²SCAN+rVV10 single point, 2 runs (12 atoms): 17 s (16 k-points) and 38 s (24 k-points, spin-polarised) on 4 vCPUs (Intel Xeon).", "r²SCAN+rVV10 relaxation, 2 runs (12 atoms): 8 s (96 k-points, 2 steps) and 24 s (24 k-points, 9 steps) on 16 vCPUs.", "r²SCAN+rVV10 single point with band energies, 2 runs (12 atoms, 24 k-points): 7 s (bands at 65 k-points) and 10 s (bands at 24 k-points) on 16 vCPUs.", "r²SCAN+rVV10+SOC single point with band energies (12 atoms, 16 k-points, bands at 10 k-points): 8 s on 16 vCPUs (AMD EPYC).", "Together these used 20 vCPU-minutes."]}}